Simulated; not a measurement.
{"series": "A molecule parts over two of the surface's atoms (the etchant: HF; the surface: hydroxylated hexagonal La₂O₃(0001), with 10.0 OH per nm²; the atoms to which its halves are drawn: La and OH)", "what_changes": "the proton's relay", "about": "These values are gathered from the members' own records, and the series may have further members that aren't given here. A pair of members is compared in the methods that have both. The methods disagree on it if two put it in opposite orders, each by more than any stated margin, and it's otherwise too close to tell if one is within that margin. Signs are counted likewise. A percentage is null where the mean size is within the margin. Agreement between methods doesn't show that they're right.", "quantities": [{"quantity": "the reaction energy, in eV", "methods_and_checks": ["Plane-wave PAW DFT on slabs in VASP 6.6.1, with no zero-point terms. A learned potential proposed the structures, r²SCAN+rVV10 converged them, and any other method is a single point on those. This sort of step hasn't been checked against measurements. Where 17 saddles from the same search were set against experiments, mostly for small molecules on silicon and metals, r²SCAN+rVV10's energy from the gas was off by 0.38 eV on average (70% of their mean size), and too low in 16. These checks, and any counts of repeated searches, are from calculations in our DFT code, another code. The quickest 26 of 28 steps that were searched afresh in both codes had the same sort of outcome, though in one a search found only a part of the path. Their r²SCAN+rVV10 barriers and other energies differed by a mean 0.018 eV (under 2%), and by at most 0.05 eV but for two reaction energies (0.13 and 0.28 eV), whose searches probably found different products. The other 2 weren't compared. RPBE has no dispersion term, so can put a state that dispersion binds, as it does a large adsorbed molecule, far too high. The methods' agreement is therefore also counted without it. A relay comes back unchanged, so it can't change this energy. Any differences here only show which forms of the surface and the product each case's search found."], "members": [{"member": "HF", "note": "Its own record lists a doubt. It's to the lowest product found, which is at another bond or site than the path. The path's own is -0.21 eV in r²SCAN+rVV10.", "r²SCAN+rVV10": -0.91, "HSE06-D3(BJ)": -0.88, "rev-vdW-DF2": -0.87, "RPBE": -0.99}, {"member": "H₂O", "note": "Its own record lists a doubt. It's to the lowest product found, which is at another bond or site than the path. The path's own is -0.21 eV in r²SCAN+rVV10.", "r²SCAN+rVV10": -0.91, "HSE06-D3(BJ)": -0.87, "rev-vdW-DF2": -0.87, "RPBE": -1.0}, {"member": "NH₃", "note": "Its own record lists a doubt.", "r²SCAN+rVV10": -0.88, "HSE06-D3(BJ)": -0.82, "rev-vdW-DF2": -0.85, "RPBE": -0.95}, {"member": "none", "note": "Its own record lists a doubt. It's to the lowest product found. The path's own is -0.74 eV in r²SCAN+rVV10.", "r²SCAN+rVV10": -0.9, "HSE06-D3(BJ)": -0.87, "rev-vdW-DF2": -0.87, "RPBE": -0.99}], "agreement": {"margin": 0.03, "all methods but RPBE": {"on_each_member's_sign": {"agree": 4, "disagree": 0}, "on_each_pair's_order": {"agree": 0, "disagree": 0, "too_close_to_tell": 6}}, "all methods": {"on_each_member's_sign": {"agree": 4, "disagree": 0}, "on_each_pair's_order": {"agree": 0, "disagree": 0, "too_close_to_tell": 6}}, "HSE06-D3(BJ) against r²SCAN+rVV10": {"on_each_member's_sign": {"agree": 4, "disagree": 0}, "on_each_pair's_order": {"agree": 0, "disagree": 0, "too_close_to_tell": 6}, "mean_difference": 0.04, "mean_absolute_difference_as_percent_of_the_mean_size": 4.4, "mean_absolute_difference_in_changes_between_members_as_percent_of_their_mean_size": null}, "rev-vdW-DF2 against r²SCAN+rVV10": {"on_each_member's_sign": {"agree": 4, "disagree": 0}, "on_each_pair's_order": {"agree": 0, "disagree": 0, "too_close_to_tell": 6}, "mean_difference": 0.035, "mean_absolute_difference_as_percent_of_the_mean_size": 3.9, "mean_absolute_difference_in_changes_between_members_as_percent_of_their_mean_size": null}, "RPBE against r²SCAN+rVV10": {"on_each_member's_sign": {"agree": 4, "disagree": 0}, "on_each_pair's_order": {"agree": 0, "disagree": 0, "too_close_to_tell": 6}, "mean_difference": -0.0825, "mean_absolute_difference_as_percent_of_the_mean_size": 9.2, "mean_absolute_difference_in_changes_between_members_as_percent_of_their_mean_size": null}}}, {"quantity": "the adsorption energy, in eV", "methods_and_checks": ["Plane-wave PAW DFT on slabs in VASP 6.6.1, with no zero-point terms. A learned potential proposed the structures, r²SCAN+rVV10 converged them, and any other method is a single point on those. This sort of step hasn't been checked against measurements. Where 17 saddles from the same search were set against experiments, mostly for small molecules on silicon and metals, r²SCAN+rVV10's energy from the gas was off by 0.38 eV on average (70% of their mean size), and too low in 16. These checks, and any counts of repeated searches, are from calculations in our DFT code, another code. The quickest 26 of 28 steps that were searched afresh in both codes had the same sort of outcome, though in one a search found only a part of the path. Their r²SCAN+rVV10 barriers and other energies differed by a mean 0.018 eV (under 2%), and by at most 0.05 eV but for two reaction energies (0.13 and 0.28 eV), whose searches probably found different products. The other 2 weren't compared. RPBE has no dispersion term, so can put a state that dispersion binds, as it does a large adsorbed molecule, far too high. The methods' agreement is therefore also counted without it."], "members": [{"member": "H₂O", "note": "Its own record lists a doubt. Its path starts with one bond already parted, for which no saddle was located.", "r²SCAN+rVV10": -1.67, "HSE06-D3(BJ)": -1.55, "rev-vdW-DF2": -1.54, "RPBE": -0.84}, {"member": "NH₃", "note": "Its own record lists a doubt. Its path starts with one bond already parted, for which no saddle was located.", "r²SCAN+rVV10": -1.51, "HSE06-D3(BJ)": -1.41, "rev-vdW-DF2": -1.4, "RPBE": -0.62}, {"member": "none", "note": "Its own record lists a doubt. Its path starts with one bond already parted, for which no saddle was located.", "r²SCAN+rVV10": -1.1, "HSE06-D3(BJ)": -1.06, "rev-vdW-DF2": -1.03, "RPBE": -0.75}], "agreement": {"margin": 0.03, "all methods but RPBE": {"on_each_member's_sign": {"agree": 3, "disagree": 0}, "on_each_pair's_order": {"agree": 3, "disagree": 0}}, "all methods": {"on_each_member's_sign": {"agree": 3, "disagree": 0}, "on_each_pair's_order": {"agree": 2, "disagree": 1}}, "HSE06-D3(BJ) against r²SCAN+rVV10": {"on_each_member's_sign": {"agree": 3, "disagree": 0}, "on_each_pair's_order": {"agree": 3, "disagree": 0}, "mean_difference": 0.0867, "mean_absolute_difference_as_percent_of_the_mean_size": 6.1, "mean_absolute_difference_in_changes_between_members_as_percent_of_their_mean_size": 14.0}, "rev-vdW-DF2 against r²SCAN+rVV10": {"on_each_member's_sign": {"agree": 3, "disagree": 0}, "on_each_pair's_order": {"agree": 3, "disagree": 0}, "mean_difference": 0.103, "mean_absolute_difference_as_percent_of_the_mean_size": 7.2, "mean_absolute_difference_in_changes_between_members_as_percent_of_their_mean_size": 10.5}, "RPBE against r²SCAN+rVV10": {"on_each_member's_sign": {"agree": 3, "disagree": 0}, "on_each_pair's_order": {"agree": 2, "disagree": 1}, "mean_difference": 0.69, "mean_absolute_difference_as_percent_of_the_mean_size": 48.4, "mean_absolute_difference_in_changes_between_members_as_percent_of_their_mean_size": 94.7}}}]}